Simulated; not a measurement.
{"formula": "Ba2CaMg3", "space_group": "P4/mmm", "property": "orbital make-up of the electronic states", "method": {"name": "r²SCAN, with Löwdin's projections of the states", "program": "our DFT code", "known_error": "In our tests on 61 crystals, our DFT code and VASP agreed within 0.05 eV on a centre and 1 point on a share nine times in ten, but another choice of orbitals often changes a share by 10 to 60% of itself, and typically moves a centre by 0.1 eV, or by 0.3 for an early metal's d and 0.7 for a metal's p."}, "notes": ["Our DFT code projects the states on free atoms' orbitals, made orthogonal by Löwdin's method, and our own script averages over energy, so counts and shares are approximate.", "A shell's centre is the mean energy of the middle 80% of its filled states, over all its element's atoms, and its marks are the means around their 10% and 90% points. Its count includes its share of the bonds, so a formally empty shell has one too.", "Energies are from the Fermi level, and states are counted down to −17 eV. A shell may have gaps between its marks, so its centre is a mean and needn't be a level. Weight in a distant band can pull a mark far out, and the centre too.", "Densities of states are of both spins, and are converged to about 5%, except beside narrow peaks and in dips. Those at the Fermi level are averaged over about 0.1 eV, so beside a steep edge they take in its tail.", "The rest of the states lies in shells that aren't named, such as most elements' outer s, or in no orbital, as between the atoms. Most metals' empty p shells aren't projected on, so their neighbours' counts and shares take in part of that weight.", "The empty d shells of Ba and Ca are projected on for the shares, and not for the counts.", "The d shells of Ba and Ca are wide enough to take in part of the neighbours' states, so their weight at the Fermi level can be too high.", "These states are calculated without spin–orbit coupling, which would split Ba 5p."], "values": {"filled_shells": {"Ba 5p": {"electrons_per_atom": 6.0, "centre_eV": -14.19, "lower_mark_eV": -14.4, "upper_mark_eV": -14.0}}, "states_at_the_fermi_level_per_eV_per_atom": 0.77, "mean_states_per_eV_per_atom_in_ranges_from_the_fermi_level": {"−1.5 to 0 eV": 0.64, "−0.3 to 0 eV": 0.97, "0 to 0.3 eV": 0.83, "0 to 1.5 eV": 0.77}, "shares_at_the_fermi_level_percent": {"Ba 5d": 47, "Ca 3d": 16, "the rest": 37}, "states_at_the_fermi_level_per_eV_per_atom_of_its_element": {"Ba 5d": 1.08, "Ca 3d": 0.72}}, "structure": {"cell": {"a": 4.21, "c": 12.912}, "sites": [["Ba", "2g", 0, 0, 0.3208], ["Ca", "1a", 0, 0, 0], ["Mg", "1d", 0.5, 0.5, 0.5], ["Mg", "2h", 0.5, 0.5, 0.1366]], "relaxed_in": "r²SCAN", "starting_structure": "a calculated one from the Alexandria database"}, "ground_state": {"method": "r²SCAN", "program": "our DFT code", "energy_above_hull_meV_per_atom": 37, "magnetic_order": "none"}, "notes_on_the_results": {"notes": ["Within 1.5 eV of the Fermi level the density of states, per eV and atom and averaged over about 0.1 eV, is highest (1.12) at −0.30 eV. It stays above half of that from −0.83 to +1.13 eV. Within 1.5 eV of the Fermi level it is lowest (0.27) at the lower end of that range."]}, "run_times": {"this_property": ["Our DFT code, r²SCAN single point with density of states, 2 runs (6 atoms, 243 k-points, 1,280-point k-mesh for the density of states): 21 to 26 s each on 4 vCPUs (AMD EPYC).", "Of these, the runs added for the analysis of the shells (methods run: r²SCAN) used 1.7 vCPU-minutes.", "Of these, the runs added for the analysis of the Fermi level (methods run: r²SCAN) used 84 vCPU-seconds.", "A calculation may also rest on runs that weren't added for it."]}}